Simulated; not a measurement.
{"formula": "Ca5FeO6", "space_group": "C2/m", "property": "infrared spectrum", "method": {"name": "r²SCAN+U (U = 2.5 eV on Fe), from the harmonic vibrations at Γ and the Born charges, with those charges from Berry phases, and with the electronic permittivity in HSE06", "program": "dft", "known_error": "In our tests of r²SCAN on 200 measured infrared and Raman lines of 41 crystals, half of the frequencies were within 1.6% and nine in ten within 7%, soft ones worst, but no intensity was compared with a measurement; none of those tests was on a magnet."}, "notes": ["In our tests HSE06's electronic permittivity was 5% below the measured one in MnO, and 7 to 25% below PBEsol+U's in four oxides.", "By symmetry, the optical modes are 7Ag + 8Bg, seen in Raman spectra alone; and 7Au + 11Bu, seen in infrared spectra alone.", "Only a few kinds of bond are examined in naming a mode's motion, so it may also stretch others.", "The lines are at their harmonic, transverse frequencies. Stability away from Γ wasn't calculated. Intensities are areas, averaged over directions and for a mole of the formula as it's written. A relative one has the largest as 100, and is null where symmetry forbids the line. Brackets give the direction of the field that is absorbed. Only the main shares of the kinetic energy are given.", "The remaining notes are on the crystal's structure and ground state.", "In our tests on oxides, the gap in r²SCAN with a U missed measured ones by 0.5 eV on average, and was about as often too wide as too narrow.", "r²SCAN+U can choose the wrong magnetic order, or give one to a crystal that really has none."], "caution": "The crystal's structure or ground state is in some doubt; see the notes after the results.", "values": {"infrared_active_lines": 18, "strongest_line_cm-1": 276, "its_intensity_km_per_mol": 2000, "total_intensity_km_per_mol": 8246, "highest_polar_longitudinal_frequency_cm-1": 602, "lines": [{"frequency_cm-1": 131, "symmetry": "Bu (⊥ b)", "relative_intensity": 8, "raman_active": false, "kinetic_energy": "Fe 72%, Ca 16%", "motion": "stretches Fe–O antisymmetrically"}, {"frequency_cm-1": 140, "symmetry": "Au (∥ b)", "relative_intensity": 7, "raman_active": false, "kinetic_energy": "Fe 69%, Ca 20%", "motion": "stretches Fe–O antisymmetrically"}, {"frequency_cm-1": 165, "symmetry": "Bu (⊥ b)", "relative_intensity": 0, "raman_active": false, "kinetic_energy": "Fe 50%, Ca 50%"}, {"frequency_cm-1": 198, "symmetry": "Bu (⊥ b)", "relative_intensity": 0, "raman_active": false, "kinetic_energy": "Ca 93%"}, {"frequency_cm-1": 201, "symmetry": "Bg", "relative_intensity": null, "raman_active": true, "kinetic_energy": "Ca 93%"}, {"frequency_cm-1": 202, "symmetry": "Bu (⊥ b)", "relative_intensity": 37, "raman_active": false, "kinetic_energy": "Ca 53%, O 24%, Fe 23%"}, {"frequency_cm-1": 206, "symmetry": "Au (∥ b)", "relative_intensity": 1, "raman_active": false, "kinetic_energy": "Ca 90%"}, {"frequency_cm-1": 230, "symmetry": "Bg", "relative_intensity": null, "raman_active": true, "kinetic_energy": "Ca 98%"}, {"frequency_cm-1": 234, "symmetry": "Ag", "relative_intensity": null, "raman_active": true, "kinetic_energy": "Ca 54%, O 46%"}, {"frequency_cm-1": 258, "symmetry": "Ag", "relative_intensity": null, "raman_active": true, "kinetic_energy": "Ca 51%, O 49%"}, {"frequency_cm-1": 260, "symmetry": "Bg", "relative_intensity": null, "raman_active": true, "kinetic_energy": "O 93%", "motion": "stretches Fe–O antisymmetrically"}, {"frequency_cm-1": 262, "symmetry": "Bu (⊥ b)", "relative_intensity": 73, "raman_active": false, "kinetic_energy": "O 54%, Ca 44%"}, {"frequency_cm-1": 276, "symmetry": "Au (∥ b)", "relative_intensity": 100, "raman_active": false, "kinetic_energy": "O 66%, Ca 32%"}, {"frequency_cm-1": 282, "symmetry": "Bu (⊥ b)", "relative_intensity": 51, "raman_active": false, "kinetic_energy": "Ca 56%, O 37%"}, {"frequency_cm-1": 283, "symmetry": "Bg", "relative_intensity": null, "raman_active": true, "kinetic_energy": "Ca 91%"}, {"frequency_cm-1": 297, "symmetry": "Au (∥ b)", "relative_intensity": 3, "raman_active": false, "kinetic_energy": "Ca 95%"}, {"frequency_cm-1": 302, "symmetry": "Ag", "relative_intensity": null, "raman_active": true, "kinetic_energy": "Ca 93%"}, {"frequency_cm-1": 307, "symmetry": "Bu (⊥ b)", "relative_intensity": 40, "raman_active": false, "kinetic_energy": "Ca 59%, O 39%"}, {"frequency_cm-1": 323, "symmetry": "Bg", "relative_intensity": null, "raman_active": true, "kinetic_energy": "Ca 93%"}, {"frequency_cm-1": 337, "symmetry": "Bg", "relative_intensity": null, "raman_active": true, "kinetic_energy": "O 95%", "motion": "turns FeO₆ groups"}, {"frequency_cm-1": 348, "symmetry": "Bu (⊥ b)", "relative_intensity": 0, "raman_active": false, "kinetic_energy": "O 92%", "motion": "bends FeO₆ groups"}, {"frequency_cm-1": 356, "symmetry": "Bg", "relative_intensity": null, "raman_active": true, "kinetic_energy": "O 97%", "motion": "turns FeO₆ groups"}, {"frequency_cm-1": 358, "symmetry": "Ag", "relative_intensity": null, "raman_active": true, "kinetic_energy": "O 98%", "motion": "turns FeO₆ groups"}, {"frequency_cm-1": 359, "symmetry": "Au (∥ b)", "relative_intensity": 20, "raman_active": false, "kinetic_energy": "O 91%", "motion": "bends FeO₆ groups"}, {"frequency_cm-1": 361, "symmetry": "Bu (⊥ b)", "relative_intensity": 29, "raman_active": false, "kinetic_energy": "O 91%", "motion": "bends FeO₆ groups"}, {"frequency_cm-1": 373, "symmetry": "Bu (⊥ b)", "relative_intensity": 1, "raman_active": false, "kinetic_energy": "Ca 89%"}, {"frequency_cm-1": 390, "symmetry": "Bu (⊥ b)", "relative_intensity": 40, "raman_active": false, "kinetic_energy": "O 89%", "motion": "bends FeO₆ groups"}, {"frequency_cm-1": 401, "symmetry": "Bg", "relative_intensity": null, "raman_active": true, "kinetic_energy": "O 91%"}, {"frequency_cm-1": 408, "symmetry": "Ag", "relative_intensity": null, "raman_active": true, "kinetic_energy": "O 100%", "motion": "stretches Fe–O symmetrically"}, {"frequency_cm-1": 418, "symmetry": "Ag", "relative_intensity": null, "raman_active": true, "kinetic_energy": "O 100%", "motion": "bends FeO₆ groups"}, {"frequency_cm-1": 424, "symmetry": "Au (∥ b)", "relative_intensity": 0, "raman_active": false, "kinetic_energy": "O 99%", "motion": "bends FeO₆ groups"}, {"frequency_cm-1": 443, "symmetry": "Au (∥ b)", "relative_intensity": 0, "raman_active": false, "kinetic_energy": "O 100%", "motion": "bends FeO₆ groups"}, {"frequency_cm-1": 491, "symmetry": "Ag", "relative_intensity": null, "raman_active": true, "kinetic_energy": "O 100%", "motion": "bends FeO₆ groups"}]}, "structure": {"cell": {"a": 5.752, "b": 10.073, "c": 5.743, "beta": 108.51}, "sites": [["Ca", "2a", 0, 0, 0], ["Ca", "4g", 0, 0.335, 0], ["Ca", "4h", 0, 0.1695, 0.5], ["Fe", "2d", 0, 0.5, 0.5], ["O", "4i", 0.2674, 0, 0.7313], ["O", "8j", 0.2484, 0.1646, 0.2476]], "relaxed_in": "r²SCAN+U (U = 2.5 eV on Fe)", "starting_structure": "a calculated one from the Alexandria database"}, "ground_state": {"method": "r²SCAN+U", "program": "dft", "energy_above_hull_meV_per_atom": 34, "magnetic_order": "antiferromagnetic", "kind_of_order_is_decided_in_this_method": false}, "notes_on_the_results": {"notes": ["The Born charges, as means over directions and each element's atoms, are 2.37 for Ca, 2.13 for Fe and −2.33 for O.", "The remaining notes are on the crystal's structure and ground state.", "The lowest calculated mixture of competing phases rests on the fitted energy of Fe, with which that metal's compounds are usually off by 0.1 eV for each of its atoms, and seldom by over 0.3. Alloys and other metal-rich compounds of Fe are left out in r²SCAN+U, and one of them might lower the mixture.", "The magnetic order is undecided, since the lowest states are too close to rank with confidence.", "The gap depends on the order: in r²SCAN+U and on the same k-points, another state, with a net moment of 4.0 μB per formula unit, has a gap that is 0.25 eV narrower."]}, "run_times": {"this_property": ["r²SCAN+U finite-difference Γ-point phonons with their ground state (24 atoms, 48 k-points, spin-polarised): 18 min on 16 vCPUs (Intel Xeon).", "r²SCAN+U single point with Berry-phase polarisation, 21 runs (24 atoms, 75 k-points, spin-polarised): 21 s to 2.6 min each on 16 vCPUs (Intel Xeon), summing to 24 min.", "HSE06 single point (24 atoms, 18 k-points, spin-polarised): 5.6 min on 16 vCPUs (Intel Xeon).", "HSE06 DFPT permittivity and Born charges with their ground state (24 atoms, 18 k-points, further k-points of its own for the field's response, spin-polarised): 7.7 min on 32 vCPUs (Intel Xeon).", "Together these used 17 vCPU-hours."]}}